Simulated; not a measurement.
{"film": "amorphous SiO₂ of low density", "gas": "HCl", "bond": "Si–O", "reaction": "Si–O + HCl → Si–Cl + H–O", "method": "Plane-wave PAW DFT in VASP 6.6.1, at Γ, in fixed periodic cells with one molecule and no spin. The learned potential PET-MAD, with D3(BJ), proposed paths from each bond's roomiest sides, chose the bonds that DFT repeats, and chose the optimiser's steps. r²SCAN+rVV10 converged every minimum and saddle on its own forces at 400 eV, and relaxed down both sides of each saddle. Vibrations, and the energies that an outcome or a doubt quotes, are also at those settings. The other energies are single points at those structures, at 600 eV and with harder PAW datasets for most non-metals, in r²SCAN+rVV10, r²SCAN, rev-vdW-DF2 and PBE0-D3(BJ), of which the last three may prefer other structures. The top and the products were also tried as a triplet and with opposed spins, in r²SCAN+rVV10.", "cells": "The film is modelled by 5 periodic cells, with no surface, which were chosen from 12 for a low energy and a wide gap. Each was built from chosen groups, with no dangling bond, by Wooten, Winer and Weaire's bond switching on our own rough springs, at a chosen 1.8 g/cm³, so its chemistry is assumed, and a deposited film has more defects. The learned potential PET-MAD-S 1.6 then relaxed each, with or without a brief anneal, and kept whichever of 60 or more local disturbances lowered it, and r²SCAN+rVV10 relaxed it to zero stress. This record uses 3 of them, with their atoms relaxed again in VASP.", "atoms_in_a_cell": {"Si": 36, "O": 72}, "check_against_measurements": "These reactions missed our check against the literature, which is thin, and covers only H₂O and H₂ at Si–O, Ge–O, Si–Si and Si–N. With zero-point energies, r²SCAN+rVV10's lowest energies of reaction were 0.5 to 1.6 eV under four measured enthalpies, in silica, a sodium silicate and amorphous silicon, with one sign right. That mean error of 1.1 eV, or 530% of their size, misses both our first mark of 35% and the looser 0.3 eV that replaced it. Looking afterwards, we found each measured value between our lowest and typical ones, so these quickly made cells' most strained bonds are probably weaker than those that such measurements see. Only two of three measured orders were right, as H₂ came out harder to free from silicon than from its nitride. Two barriers met their mark of 25% on average, which says little: H₂'s release from silicon was 36% too high, and SiO₂'s typical barrier for H₂O matched a value that a model only extrapolates from the growth of cracks.", "known_errors": "In 14 such reactions of small molecules, all four functionals put the top too low against CCSD(T), by 0.16 to 0.23 eV on average (12 to 18%). So their agreement doesn't bound the error, and a rate may be 10³ to 10⁴ times too high at 25 °C, though tunnelling would raise the true one. Their energies of reaction were 0.03 to 0.05 eV off (4 to 8%). At 26 bonds in films, none of them a sulphide or selenide, our second DFT code agreed in r²SCAN+rVV10 to about 0.01 eV (1 to 2%). So did a 2×2×2 mesh, but for In₂O₃ and silicon's Si–Si, where it was 0.05 to 0.08 eV higher (3 to 13%). The search can miss the molecule's lowest pose near a bond, which leaves a barrier too low. The rest is by the learned potential. In a cell twice as wide, tops moved by 0.05 eV on average (3%) and products by 0.08 eV (13%), mostly down. The choice of random bonds leaves a typical value unsure by about 0.2 eV (11% of a top, and 27% of an energy of reaction), and a lowest value depends on these cells' few most strained bonds. In eight cases of silicon's compounds with no metal, a search with twice the effort moved no lowest or median top or energy of reaction by over 0.07 eV (7% of their mean size).", "definitions": "The molecule H–Y splits across one of the film's bonds M–X, to give M–Y and X–H. Here M is Si, X is O, and Y is the molecule's Cl. Energies over the free gas include the strain of making room in a cell of fixed volume, which a surface would spare, and which can outweigh the bonds' own energies in a dense film or for a large molecule. The molecule reacts alone, inside the film. A second molecule, a surface, a charge or a radical can lower the barrier greatly. Other reactions, as where H goes to an atom that isn't bonded to M, weren't searched, and may be easier or end lower. These products too may lie lower once they have moved further apart. The top is the path's highest saddle, and the barrier counts from the lowest minimum found before it, which is usually the intact molecule near the bond or bound to M. Its way through the film to that minimum isn't included, and may be the slower step. The potential also proposed other forms of the molecule and of the products near the path's two ends, and the ways between those and the path weren't followed. The energy of reaction is that of the products' lowest form found. Where the film relaxed lower once the gas was taken away, energies count from that. Rates are for one bond, by harmonic transition-state theory, with no tunnelling or back reaction. Only the molecule, M, X and X's own H vibrate, none more softly than 60 cm⁻¹. A prefactor goes with the barrier as given, and so holds the zero-point term. The rate at 1 bar is the rate once there times the chance that a molecule is there, in equilibrium with an ideal gas, and free energies have each gas at 1 bar. The film needn't last at these temperatures.", "search": "The cells have 432 such bonds. The potential searched 24 at random, and 24 more whose tops or products were their cell's lowest in a quicker look at the rest. At the random ones it found a saddle at 18 and products that didn't last at 6. Those counts aren't DFT's.", "summary_eV": {"the lowest top over the free gas": {"r²SCAN+rVV10": 0.6, "r²SCAN": 0.8, "rev-vdW-DF2": 0.55, "PBE0-D3(BJ)": 0.63, "note": "M and X stay bonded."}, "the barrier at the bond with the lowest top": {"r²SCAN+rVV10": 0.95, "r²SCAN": 0.97, "rev-vdW-DF2": 0.89, "PBE0-D3(BJ)": 0.99, "note": "M and X stay bonded."}, "the lowest energy of reaction": {"r²SCAN+rVV10": -0.27, "r²SCAN": -0.05, "rev-vdW-DF2": -0.08, "PBE0-D3(BJ)": -0.32}, "a typical top over the free gas": {"r²SCAN+rVV10": 1.68, "r²SCAN": 1.91, "rev-vdW-DF2": 1.63, "PBE0-D3(BJ)": 1.69, "note": "It's over 3 bonds."}, "a typical barrier": {"r²SCAN+rVV10": 2.03, "r²SCAN": 2.05, "rev-vdW-DF2": 1.94, "PBE0-D3(BJ)": 2.04, "note": "It's over 3 bonds."}, "a typical energy of reaction": {"r²SCAN+rVV10": 0.94, "r²SCAN": 1.2, "rev-vdW-DF2": 1.0, "PBE0-D3(BJ)": 0.92, "note": "It's over 3 bonds."}}, "methods_agree_on": {"the sign of the lowest energy of reaction": true, "the sign of a typical energy of reaction": true, "the order of the bonds' tops": true, "the order of their energies of reaction": true}, "bonds": [{"cell": 1, "atoms_M_and_X": [31, 65], "chosen_for": "low products", "outcome": "The path has one saddle. With the rest of the film held, the reacting atoms have no unstable vibration at the top, so their softest stands in for it, and any rate is rougher.", "over_the_free_gas_and_the_bare_film_eV": {"before the top": {"r²SCAN+rVV10": -0.29, "r²SCAN": -0.14, "rev-vdW-DF2": -0.27, "PBE0-D3(BJ)": -0.31}, "top": {"r²SCAN+rVV10": 0.91, "r²SCAN": 1.14, "rev-vdW-DF2": 0.99, "PBE0-D3(BJ)": 0.91}, "products": {"r²SCAN+rVV10": -0.27, "r²SCAN": -0.05, "rev-vdW-DF2": -0.08, "PBE0-D3(BJ)": -0.32}}, "barrier_eV": {"r²SCAN+rVV10": 1.2, "r²SCAN": 1.27, "rev-vdW-DF2": 1.26, "PBE0-D3(BJ)": 1.22}, "r²SCAN+rVV10": {"zero-point_energies_to_add_eV": {"before the top": 0.03, "top": 0.09, "products": 0.13}, "bare_film": {"M's_neighbours_Å": "O 1.63, O 1.63, O 1.63, O 1.64", "X's_neighbours_Å": "Si 1.64, Si 1.64", "angles_at_X_from_M_degrees": [134], "distances_Å": {"M–X": 1.64}, "Bader_charges": {"M": 3.27, "X": -1.63}, "gap_at_Γ_eV": {"r²SCAN+rVV10": 6.38, "PBE0-D3(BJ)": 8.32}}, "before the top": {"distances_Å": {"M–X": 1.65, "M–Y": 4.65, "Y–H": 1.28, "X–H": 2.25}, "Bader_charges": {"M": 3.27, "X": -1.63, "Y": -0.32, "H": 0.32}, "Y's_neighbours_Å": "H 1.28", "gap_at_Γ_eV": {"r²SCAN+rVV10": 6.04, "PBE0-D3(BJ)": 7.8}}, "top": {"distances_Å": {"M–X": 1.88, "M–Y": 2.43, "Y–H": 1.89, "X–H": 1.02}, "Bader_charges": {"M": 3.22, "X": -1.54, "Y": -0.72, "H": 0.66}, "gap_at_Γ_eV": {"r²SCAN+rVV10": 5.44, "PBE0-D3(BJ)": 7.15}}, "products": {"distances_Å": {"M–X": 3.6, "M–Y": 2.03, "Y–H": 3.37, "X–H": 0.97}, "Bader_charges": {"M": 3.2, "X": -1.46, "Y": -0.75, "H": 0.65}, "Y's_neighbours_Å": "Si 2.03", "gap_at_Γ_eV": {"r²SCAN+rVV10": 6.21, "PBE0-D3(BJ)": 7.98}}, "atoms_about_M_at_the_top_Å": "Si(M) 0.00 0.00 0.00; O 0.02 0.52 1.54; O 0.07 1.08 -1.21; O -1.57 -0.50 -0.18; O(X) 0.54 -1.80 -0.13; H(H) 1.52 -1.57 -0.34; Cl(Y) 2.43 0.07 -0.08; Si 0.52 -3.00 1.09; O -0.90 -2.96 1.82; O 1.62 -2.48 2.10; O 0.93 -4.42 0.44", "rates": {"25 °C": {"log10_prefactor_per_s": 10.2, "log10_rate_once_there_per_s": -10.1, "log10_rate_at_1_bar_per_s": -11.7, "its_range_over_the_methods": [-15.5, -11.7], "free_energy_of_reaction_eV": 0.29}, "400 °C": {"log10_prefactor_per_s": 10.5, "log10_rate_once_there_per_s": 1.5, "log10_rate_at_1_bar_per_s": -2.3, "its_range_over_the_methods": [-4.0, -2.3], "free_energy_of_reaction_eV": 0.84}, "900 °C": {"log10_prefactor_per_s": 10.5, "log10_rate_once_there_per_s": 5.4, "log10_rate_at_1_bar_per_s": 1.0, "its_range_over_the_methods": [0.0, 1.0], "free_energy_of_reaction_eV": 1.54}}}}, {"cell": 2, "atoms_M_and_X": [14, 43], "chosen_for": "being typical", "outcome": "The path has one saddle. With the rest of the film held, the reacting atoms have no unstable vibration at the top, so their softest stands in for it, and any rate is rougher. The products' lowest form is 0.51 eV under the path's own end.", "over_the_free_gas_and_the_bare_film_eV": {"before the top": {"r²SCAN+rVV10": -0.34, "r²SCAN": -0.16, "rev-vdW-DF2": -0.33, "PBE0-D3(BJ)": -0.36}, "top": {"r²SCAN+rVV10": 1.82, "r²SCAN": 2.06, "rev-vdW-DF2": 1.68, "PBE0-D3(BJ)": 1.88}, "products": {"r²SCAN+rVV10": 0.76, "r²SCAN": 1.03, "rev-vdW-DF2": 0.77, "PBE0-D3(BJ)": 0.75}}, "barrier_eV": {"r²SCAN+rVV10": 2.16, "r²SCAN": 2.22, "rev-vdW-DF2": 2.01, "PBE0-D3(BJ)": 2.24}, "r²SCAN+rVV10": {"zero-point_energies_to_add_eV": {"before the top": 0.04, "top": 0.12, "products": 0.14}, "bare_film": {"M's_neighbours_Å": "O 1.61, O 1.62, O 1.62, O 1.65", "X's_neighbours_Å": "Si 1.62, Si 1.62", "angles_at_X_from_M_degrees": [123], "distances_Å": {"M–X": 1.62}, "Bader_charges": {"M": 3.26, "X": -1.62}, "gap_at_Γ_eV": {"r²SCAN+rVV10": 6.31, "PBE0-D3(BJ)": 8.24}}, "before the top": {"distances_Å": {"M–X": 1.63, "M–Y": 4.07, "Y–H": 1.29, "X–H": 2.05}, "Bader_charges": {"M": 3.25, "X": -1.62, "Y": -0.35, "H": 0.34}, "Y's_neighbours_Å": "H 1.29", "gap_at_Γ_eV": {"r²SCAN+rVV10": 6.0, "PBE0-D3(BJ)": 7.75}}, "top": {"distances_Å": {"M–X": 2.05, "M–Y": 2.15, "Y–H": 2.33, "X–H": 0.97}, "Bader_charges": {"M": 3.19, "X": -1.49, "Y": -0.74, "H": 0.67}, "gap_at_Γ_eV": {"r²SCAN+rVV10": 5.47, "PBE0-D3(BJ)": 7.21}}, "products": {"distances_Å": {"M–X": 4.09, "M–Y": 2.0, "Y–H": 3.54, "X–H": 0.97}, "Bader_charges": {"M": 3.19, "X": -1.49, "Y": -0.74, "H": 0.68}, "Y's_neighbours_Å": "Si 2.00", "gap_at_Γ_eV": {"r²SCAN+rVV10": 5.98, "PBE0-D3(BJ)": 7.82}}, "atoms_about_M_at_the_top_Å": "Si(M) 0.00 0.00 0.00; O -1.25 -0.03 1.03; O 0.71 -1.47 -0.10; O -0.65 0.02 -1.55; O(X) -0.04 2.04 -0.14; Cl(Y) 1.61 0.61 1.28; H(H) 0.09 2.30 0.79; O 1.39 1.59 -2.31; Si 1.00 2.75 -1.27; O 2.45 3.27 -0.79; O -0.01 3.79 -1.96; O 4.16 -0.12 2.17", "rates": {"25 °C": {"log10_prefactor_per_s": 9.9, "log10_rate_once_there_per_s": -26.6, "log10_rate_at_1_bar_per_s": -27.8, "its_range_over_the_methods": [-31.8, -25.4], "free_energy_of_reaction_eV": 1.33}, "400 °C": {"log10_prefactor_per_s": 10.5, "log10_rate_once_there_per_s": -5.7, "log10_rate_at_1_bar_per_s": -9.5, "its_range_over_the_methods": [-11.3, -8.5], "free_energy_of_reaction_eV": 1.9}, "900 °C": {"log10_prefactor_per_s": 10.7, "log10_rate_once_there_per_s": 1.4, "log10_rate_at_1_bar_per_s": -3.2, "its_range_over_the_methods": [-4.2, -2.6], "free_energy_of_reaction_eV": 2.63}}}}, {"cell": 2, "atoms_M_and_X": [27, 43], "chosen_for": "a low top", "outcome": "The path has one saddle. The barrier counts from another minimum of the molecule's, which lies 0.02 eV under the path's start. M and X stay bonded in the products.", "over_the_free_gas_and_the_bare_film_eV": {"before the top": {"r²SCAN+rVV10": -0.34, "r²SCAN": -0.17, "rev-vdW-DF2": -0.33, "PBE0-D3(BJ)": -0.36}, "top": {"r²SCAN+rVV10": 0.6, "r²SCAN": 0.8, "rev-vdW-DF2": 0.55, "PBE0-D3(BJ)": 0.63}, "products": {"r²SCAN+rVV10": 0.46, "r²SCAN": 0.67, "rev-vdW-DF2": 0.42, "PBE0-D3(BJ)": 0.45}}, "barrier_eV": {"r²SCAN+rVV10": 0.95, "r²SCAN": 0.97, "rev-vdW-DF2": 0.89, "PBE0-D3(BJ)": 0.99}, "r²SCAN+rVV10": {"zero-point_energies_to_add_eV": {"before the top": 0.04, "top": 0.01, "products": 0.13}, "top's_imaginary_wavenumber_with_the_rest_of_the_film_held_per_cm": 321, "bare_film": {"M's_neighbours_Å": "O 1.61, O 1.62, O 1.62, O 1.62", "X's_neighbours_Å": "Si 1.62, Si 1.62", "angles_at_X_from_M_degrees": [123], "distances_Å": {"M–X": 1.62}, "Bader_charges": {"M": 3.26, "X": -1.62}, "gap_at_Γ_eV": {"r²SCAN+rVV10": 6.31, "PBE0-D3(BJ)": 8.24}}, "before the top": {"distances_Å": {"M–X": 1.62, "M–Y": 3.7, "Y–H": 1.29, "X–H": 4.56}, "Bader_charges": {"M": 3.26, "X": -1.62, "Y": -0.33, "H": 0.33}, "Y's_neighbours_Å": "H 1.29", "gap_at_Γ_eV": {"r²SCAN+rVV10": 6.02, "PBE0-D3(BJ)": 7.77}}, "top": {"distances_Å": {"M–X": 1.74, "M–Y": 2.47, "Y–H": 1.65, "X–H": 1.13}, "Bader_charges": {"M": 3.23, "X": -1.55, "Y": -0.65, "H": 0.59}, "gap_at_Γ_eV": {"r²SCAN+rVV10": 5.5, "PBE0-D3(BJ)": 7.24}}, "products": {"distances_Å": {"M–X": 1.85, "M–Y": 2.18, "Y–H": 2.2, "X–H": 0.98}, "Bader_charges": {"M": 3.21, "X": -1.52, "Y": -0.74, "H": 0.68}, "Y's_neighbours_Å": "Si 2.18", "gap_at_Γ_eV": {"r²SCAN+rVV10": 5.52, "PBE0-D3(BJ)": 7.28}}, "atoms_about_M_at_the_top_Å": "Si(M) 0.00 0.00 0.00; O 1.50 0.63 0.01; O -1.28 0.81 -0.59; O 0.28 -1.13 -1.19; O(X) -0.57 -1.22 1.10; H(H) -0.69 -0.50 1.96; Cl(Y) -0.34 1.10 2.18; Si -2.29 0.53 -1.83; Si 2.92 0.15 -0.62; Si -1.36 -2.66 0.80; O -2.12 -2.67 -0.64; O -0.28 -3.85 0.77; O -2.37 -2.75 2.04", "rates": {"25 °C": {"log10_prefactor_per_s": 12.2, "log10_rate_once_there_per_s": -3.8, "log10_rate_at_1_bar_per_s": -5.0, "its_range_over_the_methods": [-8.3, -4.1], "free_energy_of_reaction_eV": 1.03}, "400 °C": {"log10_prefactor_per_s": 11.7, "log10_rate_once_there_per_s": 4.6, "log10_rate_at_1_bar_per_s": 0.8, "its_range_over_the_methods": [-0.7, 1.2], "free_energy_of_reaction_eV": 1.6}, "900 °C": {"log10_prefactor_per_s": 11.6, "log10_rate_once_there_per_s": 7.5, "log10_rate_at_1_bar_per_s": 2.9, "its_range_over_the_methods": [2.0, 3.1], "free_energy_of_reaction_eV": 2.32}}}}, {"cell": 2, "atoms_M_and_X": [27, 48], "chosen_for": "a low top", "outcome": "The path has one saddle. M and X stay bonded in the products.", "over_the_free_gas_and_the_bare_film_eV": {"before the top": {"r²SCAN+rVV10": -0.34, "r²SCAN": -0.15, "rev-vdW-DF2": -0.32, "PBE0-D3(BJ)": -0.35}, "top": {"r²SCAN+rVV10": 0.61, "r²SCAN": 0.83, "rev-vdW-DF2": 0.57, "PBE0-D3(BJ)": 0.65}, "products": {"r²SCAN+rVV10": 0.47, "r²SCAN": 0.69, "rev-vdW-DF2": 0.43, "PBE0-D3(BJ)": 0.48}}, "barrier_eV": {"r²SCAN+rVV10": 0.95, "r²SCAN": 0.98, "rev-vdW-DF2": 0.9, "PBE0-D3(BJ)": 0.99}, "r²SCAN+rVV10": {"zero-point_energies_to_add_eV": {"before the top": 0.04, "top": 0.0, "products": 0.13}, "top's_imaginary_wavenumber_with_the_rest_of_the_film_held_per_cm": 376, "bare_film": {"M's_neighbours_Å": "O 1.61, O 1.62, O 1.62, O 1.62", "X's_neighbours_Å": "Si 1.62, Si 1.63", "angles_at_X_from_M_degrees": [129], "distances_Å": {"M–X": 1.62}, "Bader_charges": {"M": 3.26, "X": -1.63}, "gap_at_Γ_eV": {"r²SCAN+rVV10": 6.31, "PBE0-D3(BJ)": 8.24}}, "before the top": {"distances_Å": {"M–X": 1.62, "M–Y": 3.52, "Y–H": 1.29, "X–H": 3.73}, "Bader_charges": {"M": 3.26, "X": -1.63, "Y": -0.31, "H": 0.32}, "Y's_neighbours_Å": "H 1.29", "gap_at_Γ_eV": {"r²SCAN+rVV10": 6.04, "PBE0-D3(BJ)": 7.79}}, "top": {"distances_Å": {"M–X": 1.75, "M–Y": 2.46, "Y–H": 1.63, "X–H": 1.14}, "Bader_charges": {"M": 3.23, "X": -1.56, "Y": -0.64, "H": 0.59}, "gap_at_Γ_eV": {"r²SCAN+rVV10": 5.54, "PBE0-D3(BJ)": 7.27}}, "products": {"distances_Å": {"M–X": 1.85, "M–Y": 2.19, "Y–H": 2.12, "X–H": 0.99}, "Bader_charges": {"M": 3.22, "X": -1.52, "Y": -0.74, "H": 0.67}, "Y's_neighbours_Å": "Si 2.19", "gap_at_Γ_eV": {"r²SCAN+rVV10": 5.49, "PBE0-D3(BJ)": 7.23}}, "atoms_about_M_at_the_top_Å": "Si(M) 0.00 0.00 0.00; O -0.57 -1.10 1.04; O 1.50 0.61 0.07; O 0.28 -0.96 -1.32; O(X) -1.34 0.86 -0.72; H(H) -1.43 1.57 0.17; Cl(Y) -0.61 1.80 1.56; Si -1.31 -2.51 0.78; Si 2.90 0.17 -0.63; Si -2.38 0.55 -2.01; O -1.49 -0.22 -3.10; O -3.66 -0.30 -1.53; O -2.88 2.01 -2.47", "rates": {"25 °C": {"log10_prefactor_per_s": 12.3, "log10_rate_once_there_per_s": -3.8, "log10_rate_at_1_bar_per_s": -5.0, "its_range_over_the_methods": [-8.6, -4.3], "free_energy_of_reaction_eV": 1.03}, "400 °C": {"log10_prefactor_per_s": 11.8, "log10_rate_once_there_per_s": 4.7, "log10_rate_at_1_bar_per_s": 0.8, "its_range_over_the_methods": [-0.8, 1.1], "free_energy_of_reaction_eV": 1.6}, "900 °C": {"log10_prefactor_per_s": 11.6, "log10_rate_once_there_per_s": 7.5, "log10_rate_at_1_bar_per_s": 2.9, "its_range_over_the_methods": [2.0, 3.1], "free_energy_of_reaction_eV": 2.33}}}}, {"cell": 3, "atoms_M_and_X": [5, 59], "chosen_for": "being typical", "outcome": "The path has one saddle.", "over_the_free_gas_and_the_bare_film_eV": {"before the top": {"r²SCAN+rVV10": -0.29, "r²SCAN": -0.08, "rev-vdW-DF2": -0.23, "PBE0-D3(BJ)": -0.27}, "top": {"r²SCAN+rVV10": 1.58, "r²SCAN": 1.8, "rev-vdW-DF2": 1.55, "PBE0-D3(BJ)": 1.59}, "products": {"r²SCAN+rVV10": 0.98, "r²SCAN": 1.22, "rev-vdW-DF2": 0.95, "PBE0-D3(BJ)": 0.99}}, "barrier_eV": {"r²SCAN+rVV10": 1.86, "r²SCAN": 1.88, "rev-vdW-DF2": 1.78, "PBE0-D3(BJ)": 1.86}, "r²SCAN+rVV10": {"zero-point_energies_to_add_eV": {"before the top": 0.04, "top": 0.11, "products": 0.13}, "top's_imaginary_wavenumber_with_the_rest_of_the_film_held_per_cm": 151, "bare_film": {"M's_neighbours_Å": "O 1.61, O 1.62, O 1.62, O 1.63", "X's_neighbours_Å": "Si 1.62, Si 1.63", "angles_at_X_from_M_degrees": [129], "distances_Å": {"M–X": 1.62}, "Bader_charges": {"M": 3.26, "X": -1.62}, "gap_at_Γ_eV": {"r²SCAN+rVV10": 6.31, "PBE0-D3(BJ)": 8.21}}, "before the top": {"distances_Å": {"M–X": 1.63, "M–Y": 3.87, "Y–H": 1.28, "X–H": 2.28}, "Bader_charges": {"M": 3.26, "X": -1.63, "Y": -0.31, "H": 0.32}, "Y's_neighbours_Å": "H 1.28", "gap_at_Γ_eV": {"r²SCAN+rVV10": 6.12, "PBE0-D3(BJ)": 7.83}}, "top": {"distances_Å": {"M–X": 1.83, "M–Y": 2.47, "Y–H": 2.09, "X–H": 1.01}, "Bader_charges": {"M": 3.21, "X": -1.53, "Y": -0.73, "H": 0.67}, "gap_at_Γ_eV": {"r²SCAN+rVV10": 4.96, "PBE0-D3(BJ)": 6.65}}, "products": {"distances_Å": {"M–X": 2.86, "M–Y": 2.05, "Y–H": 2.41, "X–H": 0.97}, "Bader_charges": {"M": 3.19, "X": -1.46, "Y": -0.75, "H": 0.66}, "Y's_neighbours_Å": "Si 2.05", "gap_at_Γ_eV": {"r²SCAN+rVV10": 6.1, "PBE0-D3(BJ)": 7.9}}, "atoms_about_M_at_the_top_Å": "Si(M) 0.00 0.00 0.00; O -1.52 0.53 0.04; O 1.14 0.67 0.94; O -0.22 -1.42 0.82; O(X) 0.90 -0.81 -1.38; H(H) 0.45 -0.32 -2.14; Cl(Y) 0.14 1.71 -1.78; Si -0.37 -1.72 2.40; Si 2.54 1.43 0.61; Si 2.57 -0.44 -1.68; O 3.03 0.86 -0.83; O 3.43 -1.69 -1.21; O 2.55 -0.23 -3.28", "rates": {"25 °C": {"log10_prefactor_per_s": 10.7, "log10_rate_once_there_per_s": -20.8, "log10_rate_at_1_bar_per_s": -23.1, "its_range_over_the_methods": [-26.9, -22.7], "free_energy_of_reaction_eV": 1.53}, "400 °C": {"log10_prefactor_per_s": 11.1, "log10_rate_once_there_per_s": -2.8, "log10_rate_at_1_bar_per_s": -7.3, "its_range_over_the_methods": [-9.0, -7.1], "free_energy_of_reaction_eV": 2.08}, "900 °C": {"log10_prefactor_per_s": 11.2, "log10_rate_once_there_per_s": 3.2, "log10_rate_at_1_bar_per_s": -1.8, "its_range_over_the_methods": [-2.8, -1.7], "free_energy_of_reaction_eV": 2.78}}}}, {"cell": 3, "atoms_M_and_X": [33, 96], "chosen_for": "being typical", "outcome": "The path has one saddle. With the rest of the film held, the reacting atoms have no unstable vibration at the top, so their softest stands in for it, and any rate is rougher.", "over_the_free_gas_and_the_bare_film_eV": {"before the top": {"r²SCAN+rVV10": -0.41, "r²SCAN": -0.18, "rev-vdW-DF2": -0.38, "PBE0-D3(BJ)": -0.41}, "top": {"r²SCAN+rVV10": 1.64, "r²SCAN": 1.88, "rev-vdW-DF2": 1.66, "PBE0-D3(BJ)": 1.6}, "products": {"r²SCAN+rVV10": 1.1, "r²SCAN": 1.34, "rev-vdW-DF2": 1.27, "PBE0-D3(BJ)": 1.02}}, "barrier_eV": {"r²SCAN+rVV10": 2.05, "r²SCAN": 2.06, "rev-vdW-DF2": 2.04, "PBE0-D3(BJ)": 2.0}, "r²SCAN+rVV10": {"zero-point_energies_to_add_eV": {"before the top": 0.05, "top": 0.12, "products": 0.12}, "bare_film": {"M's_neighbours_Å": "O 1.62, O 1.62, O 1.63, O 1.63", "X's_neighbours_Å": "Si 1.62, Si 1.63", "angles_at_X_from_M_degrees": [127], "distances_Å": {"M–X": 1.63}, "Bader_charges": {"M": 3.26, "X": -1.62}, "gap_at_Γ_eV": {"r²SCAN+rVV10": 6.31, "PBE0-D3(BJ)": 8.21}}, "before the top": {"distances_Å": {"M–X": 1.64, "M–Y": 4.27, "Y–H": 1.29, "X–H": 1.89}, "Bader_charges": {"M": 3.26, "X": -1.62, "Y": -0.35, "H": 0.35}, "Y's_neighbours_Å": "H 1.29", "gap_at_Γ_eV": {"r²SCAN+rVV10": 6.12, "PBE0-D3(BJ)": 7.82}}, "top": {"distances_Å": {"M–X": 2.17, "M–Y": 2.15, "Y–H": 2.04, "X–H": 0.98}, "Bader_charges": {"M": 3.18, "X": -1.5, "Y": -0.73, "H": 0.67}, "gap_at_Γ_eV": {"r²SCAN+rVV10": 5.88, "PBE0-D3(BJ)": 7.62}}, "products": {"distances_Å": {"M–X": 4.02, "M–Y": 2.05, "Y–H": 1.92, "X–H": 0.97}, "Bader_charges": {"M": 3.19, "X": -1.49, "Y": -0.74, "H": 0.66}, "Y's_neighbours_Å": "Si 2.05", "gap_at_Γ_eV": {"r²SCAN+rVV10": 6.21, "PBE0-D3(BJ)": 8.13}}, "atoms_about_M_at_the_top_Å": "Si(M) 0.00 0.00 0.00; O -0.35 0.62 -1.46; O -1.33 -0.90 0.31; O 1.22 -0.98 -0.48; Cl(Y) 0.99 0.42 1.86; O(X) -0.81 1.87 0.72; H(H) -0.29 1.98 1.54; Si -1.25 -2.42 0.83; Si -2.21 2.70 0.53; O -2.72 2.20 -0.89; O -3.19 2.41 1.77; O -1.91 4.28 0.42", "rates": {"25 °C": {"log10_prefactor_per_s": 10.4, "log10_rate_once_there_per_s": -24.3, "log10_rate_at_1_bar_per_s": -24.8, "its_range_over_the_methods": [-28.7, -24.1], "free_energy_of_reaction_eV": 1.65}, "400 °C": {"log10_prefactor_per_s": 11.0, "log10_rate_once_there_per_s": -4.4, "log10_rate_at_1_bar_per_s": -8.2, "its_range_over_the_methods": [-10.0, -7.9], "free_energy_of_reaction_eV": 2.2}, "900 °C": {"log10_prefactor_per_s": 11.2, "log10_rate_once_there_per_s": 2.3, "log10_rate_at_1_bar_per_s": -2.4, "its_range_over_the_methods": [-3.5, -2.3], "free_energy_of_reaction_eV": 2.89}}}}], "run_times": ["r²SCAN+rVV10 relaxation of the film alone, in VASP, 3 runs (108 atoms): 182 to 308 s each on 16 vCPUs (AMD EPYC).", "a search for the reaction's paths with the learned potential PET-MAD and D3(BJ), 3 runs (110 atoms): 2,524 to 3,871 s each on 8 vCPUs (Intel Xeon).", "r²SCAN+rVV10 search for the saddle and its two sides, in VASP, with the learned potential PET-MAD choosing the steps, 6 runs (110 atoms): 1,812 to 6,922 s each on 16 vCPUs (AMD EPYC, Intel Xeon).", "r²SCAN+rVV10 relaxation of the products, in VASP, with the learned potential PET-MAD choosing the steps, 6 runs (110 atoms): 189 to 299 s each on 16 vCPUs (AMD EPYC, Intel Xeon).", "single points in r²SCAN+rVV10, then rev-vdW-DF2, then r²SCAN, then PBE0-D3(BJ), in VASP, 22 runs (2 to 110 atoms): 176 to 3,800 s each on 16 vCPUs (AMD EPYC, Intel Xeon).", "r²SCAN+rVV10 vibrations of the reacting atoms, by finite differences, in VASP, 24 runs (108 to 110 atoms): 546 to 3,352 s each on 16 vCPUs (AMD EPYC, Intel Xeon).", "r²SCAN+rVV10 single points with no spin, opposed spins and as a triplet, in VASP, 12 runs (110 atoms): 697 to 3,083 s each on 16 vCPUs (AMD EPYC, Intel Xeon).", "r²SCAN+rVV10 relaxation of the film once the gas is taken out, in VASP, with the learned potential PET-MAD choosing the steps, 6 runs (108 atoms): 245 to 449 s each on 16 vCPUs (AMD EPYC, Intel Xeon).", "r²SCAN+rVV10 relaxation and vibrations of the free gas, in VASP (2 atoms): 303 s on 16 vCPUs (Intel Xeon)."]}